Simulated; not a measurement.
{"material": "ZnSe/Ge on GaAs(110)", "family": "junctions between semiconductors of different families", "design": {"substrate": "GaAs", "face": "110", "first": "ZnSe", "second": "Ge"}, "junction": "ZnSe/Ge on GaAs(110)", "substrate": "GaAs", "face": "110", "method": "VASP. Each layer is strained to the substrate's lattice and relaxed in r²SCAN+rVV10. Its band edges are HSE06's, plus the shift that spin–orbit coupling gives the valence edge in r²SCAN. A superlattice of the two, relaxed in r²SCAN, lines them up. An alloy's conduction edge is the centre of its lowest unfolded valley.", "check_against_measurements": {"summary": "Against 14 measured junctions between families, the barrier for holes missed by 0.38 eV on average and by up to 0.75. Ten have germanium or its tin alloy as one side, six of them from one laboratory, and all ten steps came out too large in size. Only two join a III–V to a II–VI, and both came out about 0.2 eV too small. The other two, with silicon and copper chloride, came out 0.6 eV too small, and silicon-rich layers were left out of these rules after that was seen. Ten were measured on (001), where the offset depends on the interface's make-up, and all were calculated on (110). Barriers for electrons missed by 0.34 on average, their changes were no better than predicting none, and the gaps weren't scored.", "properties": {"barrier for holes": {"bar": "missed, with values 0.38 eV off on average against a bar of 0.34, though its error in a change is 0.17 where predicting no change has 0.49", "least_change_taken_as_resolved": "0.65 eV"}}, "failed": {"barrier for electrons": "an error in a change of 0.34 eV, against a bar of 0.17 and 0.33 for predicting no change"}}, "limits": "The atoms are at rest and the interfaces abrupt. Each layer is taken as coherent and uniform, whether or not it could be grown so. This method's gaps are mostly too small, by up to about 0.3 eV in cubic III–V compounds, 0.5 in cubic II–VI ones and 0.9 in ZnO, so it can close a narrow gap that is really open. Real interfaces between families mix and dope each other, which is left out.", "definition": "A barrier is the step in energy that a carrier meets in passing from the first layer into the second, as the mean of the superlattice's two interfaces. For electrons it is the second layer's conduction edge less the first's, and for holes the first layer's valence edge less the second's.", "barriers_eV": {"HSE06": {"electrons": -0.052, "holes": -1.581}, "HSE06 with spin–orbit coupling": {"electrons": -0.052, "holes": -1.555}}, "alignment_as_calculated": "of type I, with both carriers in the second layer, though its smaller barrier is near enough to zero for the method's error to change the type", "first_layer": {"material": "ZnSe", "cell": "four atoms", "unstrained_a_by_Vegards_law_A": 5.647, "mean_strain_in_plane_percent": 0.07, "strain_along_growth_axis_percent": -0.04, "mean_tensile_stress_in_plane_GPa": 0.1, "mean_bond_lengths_A": {"Zn–Se": 2.446}, "band_gap_eV": {"HSE06": 2.44, "HSE06 with spin–orbit coupling": 2.318}, "HSE06_valleys_above_conduction_edge_eV": {"Γ": [-0.0], "L": [1.22, 1.22, 1.23, 1.23], "X": [1.39, 1.39, 1.39], "Δ": [1.51, 1.51, 1.51]}, "r2SCAN_splitting_of_top_two_valence_bands_eV": 0.003, "structure_before_relaxing": {"cell_A": [[3.996, 0.0, 0.0], [0.0, 5.651, 0.0], [0.0, 0.0, 3.991]], "symbols": ["Zn", "Se", "Zn", "Se"], "positions_A": [[0.0, 0.0, 0.998], [0.0, 1.413, 2.994], [1.998, 2.826, 2.994], [1.998, 4.238, 0.998]]}, "structure_after_relaxing": {"cell_A": [[3.996, 0.0, 0.0], [0.0, 5.651, 0.0], [0.0, 0.0, 3.991]], "symbols": ["Zn", "Se", "Zn", "Se"], "positions_A": [[0.0, 0.0, 0.998], [0.0, 1.413, 2.994], [1.998, 2.826, 2.994], [1.998, 4.238, 0.998]]}}, "second_layer": {"material": "Ge", "cell": "four atoms", "unstrained_a_by_Vegards_law_A": 5.65, "mean_strain_in_plane_percent": 0.02, "strain_along_growth_axis_percent": 0.04, "mean_tensile_stress_in_plane_GPa": -0.0, "mean_bond_lengths_A": {"Ge–Ge": 2.447}, "band_gap_eV": {"HSE06": 0.806, "HSE06 with spin–orbit coupling": 0.711}, "HSE06_valleys_above_conduction_edge_eV": {"L": [0.0, 0.0, -0.0, -0.0], "Γ": [0.08], "Δ": [0.24, 0.24, 0.24], "X": [0.44, 0.44, 0.44]}, "r2SCAN_splitting_of_top_two_valence_bands_eV": 0.002, "structure_before_relaxing": {"cell_A": [[3.996, 0.0, 0.0], [0.0, 5.651, 0.0], [0.0, 0.0, 3.995]], "symbols": ["Ge", "Ge", "Ge", "Ge"], "positions_A": [[0.0, 0.0, 0.999], [0.0, 1.413, 2.996], [1.998, 2.826, 2.996], [1.998, 4.238, 0.999]]}, "structure_after_relaxing": {"cell_A": [[3.996, 0.0, 0.0], [0.0, 5.651, 0.0], [0.0, 0.0, 3.997]], "symbols": ["Ge", "Ge", "Ge", "Ge"], "positions_A": [[0.0, 0.0, 0.999], [-0.0, 1.413, 2.998], [1.998, 2.826, 2.998], [1.998, 4.238, 0.999]]}}, "superlattice_before_relaxing": {"cell_A": [[3.996, 0.0, 0.0], [0.0, 5.651, 0.0], [0.0, 0.0, 31.953]], "symbols": ["Zn", "Se", "Zn", "Se", "Zn", "Se", "Zn", "Se", "Zn", "Se", "Zn", "Se", "Zn", "Se", "Zn", "Se", "Ge", "Ge", "Ge", "Ge", "Ge", "Ge", "Ge", "Ge", "Ge", "Ge", "Ge", "Ge", "Ge", "Ge", "Ge", "Ge"], "positions_A": [[0.0, 0.0, 0.998], [0.0, 1.413, 2.994], [1.998, 2.826, 2.994], [1.998, 4.238, 0.998], [0.0, 0.0, 4.989], [0.0, 1.413, 6.985], [1.998, 2.826, 6.985], [1.998, 4.238, 4.989], [0.0, 0.0, 8.981], [0.0, 1.413, 10.976], [1.998, 2.826, 10.976], [1.998, 4.238, 8.981], [0.0, 0.0, 12.972], [0.0, 1.413, 14.968], [1.998, 2.826, 14.968], [1.998, 4.238, 12.972], [0.0, 0.0, 16.965], [0.0, 1.413, 18.963], [1.998, 2.826, 18.963], [1.998, 4.238, 16.965], [0.0, 0.0, 20.961], [0.0, 1.413, 22.96], [1.998, 2.826, 22.96], [1.998, 4.238, 20.961], [0.0, 0.0, 24.958], [0.0, 1.413, 26.957], [1.998, 2.826, 26.957], [1.998, 4.238, 24.958], [0.0, 0.0, 28.955], [0.0, 1.413, 30.954], [1.998, 2.826, 30.954], [1.998, 4.238, 28.955]]}, "superlattice_after_relaxing": {"cell_A": [[3.996, 0.0, 0.0], [0.0, 5.651, 0.0], [0.0, 0.0, 31.953]], "symbols": ["Zn", "Se", "Zn", "Se", "Zn", "Se", "Zn", "Se", "Zn", "Se", "Zn", "Se", "Zn", "Se", "Zn", "Se", "Ge", "Ge", "Ge", "Ge", "Ge", "Ge", "Ge", "Ge", "Ge", "Ge", "Ge", "Ge", "Ge", "Ge", "Ge", "Ge"], "positions_A": [[-0.001, -0.022, 0.937], [-0.002, 1.26, 3.033], [1.996, 2.657, 3.0], [1.997, 4.145, 1.024], [-0.001, -0.152, 5.016], [-0.0, 1.267, 7.0], [1.997, 2.676, 6.976], [1.997, 4.091, 4.983], [0.0, -0.149, 8.989], [0.001, 1.266, 10.982], [1.999, 2.674, 10.947], [1.998, 4.094, 8.963], [0.001, -0.168, 12.966], [0.001, 1.319, 14.943], [1.999, 2.803, 15.029], [1.999, 4.085, 12.932], [0.001, 0.029, 17.07], [0.001, 1.587, 18.962], [1.999, 2.997, 18.976], [1.999, 4.285, 16.906], [0.001, 0.15, 20.952], [0.0, 1.566, 22.95], [1.998, 2.978, 22.973], [1.998, 4.389, 20.979], [0.0, 0.152, 24.945], [-0.0, 1.564, 26.939], [1.998, 2.976, 26.967], [1.998, 4.392, 24.969], [-0.001, 0.172, 28.942], [-0.001, 1.46, 31.013], [1.997, 2.854, 30.849], [1.997, 4.412, 28.957]]}, "run_times": ["r²SCAN+rVV10 relaxation of a strained layer in VASP, 2 runs (4 atoms): 47 to 121 s each on 16 vCPUs (AMD EPYC).", "r²SCAN and HSE06 levels of a strained layer in VASP, 2 runs (4 atoms): 163 to 413 s each on 16 vCPUs (AMD EPYC).", "r²SCAN levels of a strained layer, without and with spin–orbit coupling, in VASP, 2 runs (4 atoms): 45 to 51 s each on 16 vCPUs (AMD EPYC).", "r²SCAN relaxation of the superlattice in VASP (32 atoms): 922 s on 16 vCPUs (AMD EPYC)."]}